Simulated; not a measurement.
{"formula": "NiPS", "space_group": "P2_1/c", "property": "band gap", "method": {"name": "HSE06, without phonons or spin–orbit coupling", "program": "dft", "known_error": "In our tests HSE06 and r²SCAN disagreed on which magnets are half-metals, as on Co₂MnSi and Co₂FeSi, and we have no test of one spin's gap against measurement."}, "notes": ["HSE06 exaggerates a metal's splitting of the spins, and can make a half-metal of one that really has no such gap, or no moments.", "The calculation keeps the crystal's symmetry, so it could miss a gap that needs orbitals or charges to order, or atoms to pair.", "The remaining notes are on the crystal's structure and ground state.", "r²SCAN can give a metal moments that are too large, or that the real one lacks, and can choose the wrong order."], "values": {"band_gap_eV": 0.0, "gap_of_one_spin_eV": 1.57, "sizes_of_the_largest_moments_within_atomic_spheres_μB": {"Ni": 1.03}}, "structure": {"cell": {"a": 5.715, "b": 5.553, "c": 5.702, "beta": 104.09}, "sites": [["Ni", "4e", 0.2453, 0.0054, 0.2487], ["P", "4e", 0.1481, 0.1158, 0.8494], ["S", "4e", 0.341, 0.6138, 0.1636]], "relaxed_in": "r²SCAN", "starting_structure": "a calculated one from the Alexandria database"}, "ground_state": {"method": "r²SCAN", "program": "dft", "energy_above_hull_meV_per_atom": 35, "band_gap_eV": 0.0, "magnetic_order": "ferromagnetic"}, "notes_on_the_results": {"notes": ["It is a half-metal in HSE06: the minority spin has a gap of 1.57 eV, with the Fermi level about 0.7 eV above the gap's lower edge.", "In r²SCAN it isn't a half-metal.", "The remaining notes are on the crystal's structure and ground state.", "The crystal lies 35 meV per atom above another structure of this formula, one built by analogy with a form of PdPS, in space group Pbcn."]}, "run_times": {"this_property": ["HSE06 single point with band energies (12 atoms, 90 k-points, bands at 15 k-points, spin-polarised): 1.7 min on 16 vCPUs (Intel Xeon).", "PBEsol+U single point (12 atoms, 16 k-points, spin-polarised): 9 s on 4 vCPUs (Intel Xeon).", "HSE06 single point (12 atoms, 90 k-points, spin-polarised): 60 s on 16 vCPUs (Intel Xeon).", "Together these used 44 vCPU-minutes."]}}